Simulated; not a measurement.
{"formula": "FrKHfO3", "space_group": "Cmcm", "property": "refractive index and optical absorption", "method": {"name": "r²SCAN by independent particles, moved to HSE06's gap, without excitons, local fields, phonons or spin–orbit coupling", "program": "dft", "known_error": "In our tests on 54 crystals with direct gaps over 1.2 eV, it missed the refractive index measured below the gap by 3% on average, while Abbe numbers were about a quarter too high, and absorption near the edge was often only half the measured."}, "notes": ["The remaining notes are on the crystal's structure and ground state.", "Nearly all the compounds of Fr from which the hull is built are copies of like elements' compounds, so a missing competing phase is likelier than usual.", "The gap in r²SCAN is typically 20 to 30% too narrow, by our tests."], "values": {"refractive_index_at_long_wavelengths": 1.8, "electronic_permittivity": 3.25, "refractive_index_at_589_nm": 1.83, "refractive_index_at_589_nm_by_polarisation": {"along a": 1.79, "along b": 1.86, "along c": 1.84}, "birefringence_at_long_wavelengths": 0.062, "birefringence_at_589_nm": 0.066, "abbe_number": 44, "onset_of_direct_absorption_at_1_per_μm_eV": 5.43, "onset_above_band_gap_eV": 0.75, "onset_of_direct_absorption_at_10_per_μm_eV": 6.52, "direct_absorption_at_589_nm_per_μm": 0, "efficiency_of_an_ideal_solar_cell_0.5_μm_thick_by_direct_absorption_percent": 0.0}, "structure": {"cell": {"a": 6.527, "b": 12.503, "c": 5.966}, "sites": [["Fr", "4c", 0, 0.2377, 0.25], ["K", "4c", 0, 0.9182, 0.25], ["Hf", "4c", 0, 0.5488, 0.25], ["O", "4c", 0, 0.7015, 0.25], ["O", "8e", 0.298, 0, 0]], "relaxed_in": "r²SCAN", "starting_structure": "a guess, made by putting other elements into another crystal's structure, with its cell estimated from like compounds, by learned potentials and a fit to DFT's volumes"}, "ground_state": {"method": "r²SCAN", "program": "dft", "energy_above_hull_meV_per_atom": 0, "magnetic_order": "none"}, "notes_on_the_results": {"notes": ["Every transition is moved up by 0.78 eV, which makes the least direct gap 4.77 eV, as in HSE06. The band gap in HSE06 is 4.68 eV, and without phonons nothing is absorbed between the two.", "The transition across r²SCAN's least direct gap, at Γ, is weak: its Kane energy 2|p|²/m is 0.15 eV, as a mean over polarisations (0.00 along a, 0.00 along b and 0.45 along c). The first transition at that point whose mean Kane energy is 1 eV or more lies 0.97 eV higher.", "Direct absorption that is under 1 per μm, but can still matter in a thick piece, begins at the least direct gap of 4.77 eV.", "Some polarisation reaches 1 per μm at 5.20 eV, and at 6.32 eV all of them do, a spread of 1.12 eV. By axis, it is first reached at 5.60 eV along a, 6.32 eV along b and 5.20 eV along c.", "Up to 12 eV, the mean ε₂, smoothed by 0.1 eV, has peaks of 4.3 at 7.9 eV and 4.6 at 9.3 eV.", "The onsets share the error of HSE06's gap. In our tests on crystals other than halides to which it gave 4 to 6 eV, HSE06 missed 14 measured band gaps by 0.4 eV on average, nearly always too narrow, and 28 edges of absorption by as much, either way.", "The remaining notes are on the crystal's structure and ground state.", "The crystal's relaxation began in space group C2/c with 12 atoms in the primitive cell, and ended within 0.03 Å of the higher symmetry of space group Cmcm."]}, "run_times": {"this_property": ["HSE06 single point with band energies (12 atoms, 24 k-points, bands at 2 k-points): 18 s on 16 vCPUs (Intel Xeon).", "r²SCAN single point with independent-particle optics, 2 runs (12 atoms, 90 k-points): 52 s (1 k-point for the optics, 35 empty bands) and 19 min (57 empty bands, k·p interpolation between the k-points) on 4 vCPUs (Intel Xeon).", "Together these used 85 vCPU-minutes."]}}